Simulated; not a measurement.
{"formula": "Ce7Ni3", "space_group": "P6_3mc", "property": "relaxed structure and ground state", "method": {"name": "vdW-DF3-opt2", "program": "VASP 6.6.1", "in_general": "The crystal is relaxed with density functional theory in VASP, a plane-wave PAW code, using vdW-DF3-opt2, a nonlocal van der Waals functional, with spin. DFT starts from a learned potential's guess (PET-MAD or PET-OMat) where that lies near the starting structure, and from the starting structure too where the guess goes far. A few collinear magnetic orders are tried wherever a moment survives, and the relaxation keeps the starting symmetry unless such an order lowers it. All this is at 0 K, for perfectly ordered crystals, without zero-point energy, spin–orbit coupling or a Hubbard U. VASP gives the energies, forces and stresses, and our own optimiser moves the atoms and the cell, with the stress corrected for the finite cutoff."}, "notes": ["Ce's 4f electrons are in the valence. Functionals often place such levels poorly, and we haven't tested vdW-DF3-opt2 on them."], "caution": "Some of these results are doubtful; see the notes after them.", "values": {"volume_Å3_per_atom": 22.75, "density_g_per_cm3": 8.44, "formation_energy_eV_per_atom": -0.155, "band_gap_eV": 0.0, "magnetic_order": "none"}, "structure": {"cell": {"a": 9.423, "c": 5.919}, "sites": [["Ce", "2b", "1/3", "2/3", 0], ["Ce", "6c", 0.1298, 0.8702, 0.1751], ["Ce", "6c", 0.4588, 0.5412, 0.4473], ["Ni", "6c", 0.1872, 0.8128, 0.7206]], "relaxed_in": "vdW-DF3-opt2", "starting_structure": "a measured one from the Crystallography Open Database", "before_relaxation": {"space_group": "P6_3mc", "cell": {"a": 9.92, "c": 6.33}, "sites": [["Ce", "2b", "1/3", "2/3", 0], ["Ce", "6c", 0.125, 0.875, 0.2112], ["Ce", "6c", 0.4609, 0.5391, 0.5123], ["Ni", "6c", 0.1882, 0.8118, 0.7608]]}}, "measured": ["Measured at an unlisted temperature: a = 9.920 Å and c = 6.330 Å (Roof et al., Acta Crystallographica 14, 1084, 1961; COD 2310310). The relaxed volume is 15.6% smaller. In the measured cell, the relaxed fractional coordinates put every atom within 0.27 Å of its measured place."], "notes_on_the_results": {"notes": ["Relaxed Ce₇Ni₃: space group P6_3mc, 20 atoms in the primitive cell, 22.75 Å³ per atom, 8.44 g/cm³", "Neighbours: Ce1 has 3 Ni at 2.90 Å and 9 Ce (3 at 3.35, 3 at 3.41 and 3 at 3.48 Å). Ce2 has 4 Ni (2 at 2.72, 1 at 2.85 and 1 at 3.36 Å) and 11 Ce at 3.32 to 3.67 Å. Ce3 has 4 Ni (2 at 2.76 and 2 at 3.30 Å, the nearest two 97° apart) and 10 Ce at 3.25 to 3.62 Å. Ni has 9 Ce (6 at 2.72 to 2.90 and 3 at 3.30 to 3.36 Å).", "This relaxation began from a learned potential's guess, far from the starting structure, from which the calculation couldn't be completed.", "Formation energy: −0.155 eV per atom, from fcc Ce (space group Fm-3m) and ferromagnetic fcc Ni (space group Fm-3m).", "Magnetism: undecided, since the lowest states are too close to rank with confidence. One has a net moment of 0.7 μB per formula unit, and the results here are for another, which has no moments.", "This is the lowest state found from eight collinear starts. On the structure relaxed from parallel spins, rougher runs with fewer k-points give the states these energies in meV per magnetic atom: parallel, 0; no moments, +0.1. With each relaxed and with the full k-points, this state lies 0.1 meV per magnetic atom below parallel spins. The atoms that count as magnetic here are 6/7 of the Ce.", "Band gap (vdW-DF3-opt2): none, so it is a metal. The density of states at the Fermi level, averaged over about 0.1 eV, is 2.70 per eV per atom."]}, "run_times": {"this_calculation": ["VASP, vdW-DF3-opt2 single point, 13 runs (20 atoms): from 5.8 min (12 k-points, spin-polarised, light settings) to 3.7 h (96 k-points, spin-polarised, light settings) on 32 vCPUs, summing to 7.1 h.", "The learned potential PET-OMat, finite-difference Hessian to precondition DFT's relaxation, 8 runs (20 atoms): 8 to 18 s each on 4 vCPUs, summing to 96 s.", "VASP, vdW-DF3-opt2 relaxation, with its SCF unconverged, 8 runs (20 atoms, spin-polarised): from 2.7 h to 5.2 h (both of those: 80 k-points) on 32 vCPUs, summing to 29 h.", "VASP, check of an input that wasn't run, unfinished, 6 runs: 1 to 2 s each on 32 vCPUs, summing to 10 s.", "VASP, vdW-DF3-opt2 relaxation, 6 runs (20 atoms): from 84 min (80 k-points, 3 steps) to 7.8 h (80 k-points, spin-polarised, 3 steps) on 32 vCPUs, summing to 29 h.", "VASP, vdW-DF3-opt2 single point with band energies (20 atoms, 175 k-points, bands at 47 k-points): 23 min on 32 vCPUs (Intel Xeon).", "Together these used 2092 vCPU-hours."]}}